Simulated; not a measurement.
{"formula": "K2Au(IO3)5", "space_group": "Cmc2_1", "property": "Bader charges", "method": {"name": "r²SCAN, with Bader's analysis of the density", "program": "our DFT code", "known_error": "In our tests on over 100 crystals, our DFT code's and VASP's mean charges of an element differed by 0.01 e in the median, and by about 0.3 e at most, in perchlorates, where our DFT code's match a calculation with all the electrons."}, "notes": ["Sites are numbered by element in the order of the structure's list, and are given only where an element's atoms differ by 0.05 e or more.", "A Bader charge is not an oxidation state: in a salt it's usually smaller, and in an alloy it also counts how the atoms share the space.", "Our own script averages the atoms' charges, and gives any maximum of the density on a bond between two like atoms of a non-metal or metalloid to those atoms.", "The values leave out spin–orbit coupling.", "The remaining notes are on the crystal's structure and ground state.", "In our tests on compounds of Rh, Ir, Pd, Pt or Au with oxygen or a halogen, the gap in r²SCAN was typically 30 to 50% narrower than HSE06's, which may itself be too wide."], "structure": {"cell": {"a": 11.575, "b": 11.733, "c": 11.542}, "sites": [["K", "8b", 0.2301, 0.2383, 0], ["Au", "4a", 0, 0.0119, 0.1127], ["I", "4a", 0, 0.2388, 0.2763], ["I", "4a", 0, 0.256, 0.7199], ["I", "4a", 0, 0.501, 0.991], ["I", "8b", 0.2433, 0.4831, 0.2432], ["O", "4a", 0, 0.1567, 0.5901], ["O", "4a", 0, 0.1821, 0.122], ["O", "4a", 0, 0.3635, 0.919], ["O", "8b", 0.1169, 0.3422, 0.6643], ["O", "8b", 0.1189, 0.4298, 0.4147], ["O", "8b", 0.1206, 0.1582, 0.3307], ["O", "8b", 0.1454, 0.3931, 0.1623], ["O", "8b", 0.1586, 0.1203, 0.8036], ["O", "8b", 0.1715, 0.0159, 0.1057]], "relaxed_in": "r²SCAN", "starting_structure": "a calculated one from the Materials Project"}, "values": {"mean_charges_e": {"K": 0.9, "Au": 1.27, "I": 2.69, "O": -1.1}, "charges_of_unlike_sites_e": {"I1": 2.66, "I2": 2.71, "I3": 2.67, "I4": 2.7, "O1": -1.0, "O2": -1.0, "O3": -1.14, "O4": -1.15, "O5": -1.15, "O6": -1.11, "O7": -1.13, "O8": -1.13, "O9": -1.01}, "mean_basin_volumes_Å3": {"K": 20.3, "Au": 19.9, "I": 16.3, "O": 16.5}}, "ground_state": {"method": "r²SCAN", "program": "our DFT code", "energy_above_hull_meV_per_atom": 0, "magnetic_order": "none"}, "run_times": {"this_property": ["Our DFT code, r²SCAN single point with Bader charges (46 atoms, 72 k-points): 45 s on 16 vCPUs (AMD EPYC)."]}}